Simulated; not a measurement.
{"series": "SiHCl3*, on the clean faces of conductors", "what_changes": "the face", "about": "These values are gathered from the members' own records, and the series may have further members that aren't given here. A pair of members is compared in the methods that have both. The methods disagree on it if two put it in opposite orders, each by more than any stated margin, and it's otherwise too close to tell if one is within that margin. Signs are counted likewise. A percentage is null where the mean size is within the margin. Agreement between methods doesn't show that they're right.", "quantities": [{"quantity": "the energy of SiHCl3(g) → SiHCl3*, in eV", "methods_and_checks": ["Plane-wave PAW DFT. rev-vdW-DF2 made the structures and vibrations, from starts that learned potentials proposed, and r²SCAN+rVV10, optB88-vdW and RPBE are single points on those structures. optB88-vdW is close kin to rev-vdW-DF2, so their agreement shows little, and RPBE has no dispersion, so it binds large fragments too weakly. A star marks what is adsorbed. Each fragment is alone in its cell on a clean face, where a film that grows is crowded and rough. Energies are electronic, with no zero-point energy unless they say so. Against 9 binding energies of H, O and small molecules on Ru, Rh and Ir, derived from measurements, the mean absolute error was 0.33 eV (29% of the mean size) in rev-vdW-DF2, 0.49 (43%) in r²SCAN+rVV10, 0.33 (29%) in optB88-vdW and 0.29 (25%) in RPBE. In rev-vdW-DF2, all of them were too strong. RPBE's error is mostly that of NH₃ and two alkanes, which it binds too weakly or not at all. In rev-vdW-DF2, 7 differences between them of over 0.2 eV (0.61 on average) were 25% off, and 100% had the right sign. So rev-vdW-DF2 missed our pass mark (0.2 eV and 25%, with differences under 50% off and 85% right in sign). Trends between faces are barely tested. No measured case had a halogen, a precursor or a large ligand, or was on Mo or a compound."], "members": [{"member": "C49-TiSi₂(021)", "rev-vdW-DF2": -0.34, "r²SCAN+rVV10": -0.35, "optB88-vdW": -0.45, "RPBE": 0.19}, {"member": "C54-TiSi₂(111)", "note": "It has a pose 0.34 eV lower in rev-vdW-DF2 that counts as broken, though its Si–H distance is only 2.05 Å, so its energy depends on where a bond is taken to end. In DFT 3 of its 5 starts didn't stay whole, and the lowest of those became SiCl3* + H*, so this minimum may be a high and short-lived one, whose energy is no guide to how strongly the face binds it.", "rev-vdW-DF2": -0.37, "r²SCAN+rVV10": -0.38, "optB88-vdW": -0.48, "RPBE": 0.21}, {"member": "C54-TiSi₂(131)", "rev-vdW-DF2": -0.97, "r²SCAN+rVV10": -1.0, "optB88-vdW": -1.03, "RPBE": -0.01}, {"member": "Co(0001)", "note": "In DFT 1 of its 5 starts didn't stay whole, and the lowest of those became SiCl2* + Cl* + H*, so this minimum may be a high and short-lived one, whose energy is no guide to how strongly the face binds it.", "rev-vdW-DF2": -0.41, "r²SCAN+rVV10": -0.52, "optB88-vdW": -0.53, "RPBE": 0.34}, {"member": "CoSi(100)", "note": "It has a pose 0.54 eV lower in rev-vdW-DF2 that counts as broken, though its Si–H distance is only 1.91 Å, so its energy depends on where a bond is taken to end. In DFT 4 of its 5 starts didn't stay whole, and the lowest of those became SiCl3* + H*, so this minimum may be a high and short-lived one, whose energy is no guide to how strongly the face binds it.", "r²SCAN+rVV10": -1.27, "optB88-vdW": -1.19, "RPBE": 0.01}, {"member": "CoSi₂(110)", "note": "In DFT 1 of its 5 starts didn't stay whole, and the lowest of those became SiCl3* + H*, so this minimum may be a high and short-lived one, whose energy is no guide to how strongly the face binds it.", "rev-vdW-DF2": -0.43, "r²SCAN+rVV10": -0.48, "optB88-vdW": -0.53, "RPBE": 0.24}, {"member": "CoSi₂(111)", "rev-vdW-DF2": -0.39, "r²SCAN+rVV10": -0.41, "optB88-vdW": -0.5, "RPBE": 0.22}, {"member": "CsCl-type RuSi(110)", "note": "In DFT 2 of its 5 starts didn't stay whole, and the lowest of those became SiCl3* + H*, so this minimum may be a high and short-lived one, whose energy is no guide to how strongly the face binds it.", "rev-vdW-DF2": -0.39, "r²SCAN+rVV10": -0.52, "optB88-vdW": -0.43, "RPBE": 0.53}, {"member": "Cu(111)", "rev-vdW-DF2": -0.37, "r²SCAN+rVV10": -0.5, "optB88-vdW": -0.49, "RPBE": 0.33}, {"member": "HfSi(210)", "note": "In DFT 1 of its 3 starts didn't stay whole, and the lowest of those became SiHCl2* + Cl*, so this minimum may be a high and short-lived one, whose energy is no guide to how strongly the face binds it.", "rev-vdW-DF2": -1.71, "r²SCAN+rVV10": -1.72, "optB88-vdW": -1.68, "RPBE": -0.52}, {"member": "Ir(111)", "note": "In DFT 1 of its 4 starts didn't stay whole, and the lowest of those became SiCl3* + H*, so this minimum may be a high and short-lived one, whose energy is no guide to how strongly the face binds it.", "rev-vdW-DF2": -0.46, "r²SCAN+rVV10": -0.63, "optB88-vdW": -0.57, "RPBE": 0.41}, {"member": "IrSi(011)", "rev-vdW-DF2": -0.47, "r²SCAN+rVV10": -0.54, "optB88-vdW": -0.55, "RPBE": 0.25}, {"member": "MnP-type RhSi(011)", "rev-vdW-DF2": -0.49, "r²SCAN+rVV10": -0.55, "optB88-vdW": -0.58, "RPBE": 0.23}, {"member": "Mo(110)", "note": "In DFT 1 of its 5 starts didn't stay whole, and the lowest of those became SiCl* + 2 Cl* + H*, so this minimum may be a high and short-lived one, whose energy is no guide to how strongly the face binds it.", "rev-vdW-DF2": -0.62, "r²SCAN+rVV10": -0.75, "optB88-vdW": -0.66, "RPBE": 0.56}, {"member": "Mo(111)", "note": "In DFT 1 of its 5 starts didn't stay whole, and the lowest of those became SiCl3* + H*, so this minimum may be a high and short-lived one, whose energy is no guide to how strongly the face binds it.", "rev-vdW-DF2": -0.71, "r²SCAN+rVV10": -0.84, "optB88-vdW": -0.77, "RPBE": 0.19}, {"member": "Mo(321)", "note": "In DFT 2 of its 5 starts didn't stay whole, and the lowest of those became SiCl* + 2 Cl* + H*, so this minimum may be a high and short-lived one, whose energy is no guide to how strongly the face binds it.", "rev-vdW-DF2": -0.88, "r²SCAN+rVV10": -0.99, "optB88-vdW": -0.92, "RPBE": 0.07}, {"member": "Mo₃Si(110)", "rev-vdW-DF2": -0.49, "r²SCAN+rVV10": -0.52, "optB88-vdW": -0.56, "RPBE": 0.21}, {"member": "Mo₅Si₃(110)", "rev-vdW-DF2": -0.38, "r²SCAN+rVV10": -0.41, "optB88-vdW": -0.47, "RPBE": 0.36}, {"member": "NbSi₂(10-12)", "note": "In DFT 3 of its 5 starts didn't stay whole, and the lowest of those became SiCl3* + H*, so this minimum may be a high and short-lived one, whose energy is no guide to how strongly the face binds it.", "rev-vdW-DF2": -0.4, "r²SCAN+rVV10": -0.4, "optB88-vdW": -0.5, "RPBE": 0.21}, {"member": "Ni(111)", "note": "In DFT 3 of its 5 starts didn't stay whole, and the lowest of those became SiCl2* + Cl* + H*, so this minimum may be a high and short-lived one, whose energy is no guide to how strongly the face binds it.", "rev-vdW-DF2": -0.43, "r²SCAN+rVV10": -0.55, "optB88-vdW": -0.56, "RPBE": 0.34}, {"member": "NiSi(010)", "note": "In DFT 1 of its 6 starts didn't stay whole, and the lowest of those became SiCl3* + H*, so this minimum may be a high and short-lived one, whose energy is no guide to how strongly the face binds it.", "rev-vdW-DF2": -1.02, "r²SCAN+rVV10": -1.24, "optB88-vdW": -0.98, "RPBE": 0.14}, {"member": "NiSi(111)", "rev-vdW-DF2": -0.4, "r²SCAN+rVV10": -0.42, "optB88-vdW": -0.5, "RPBE": 0.21}, {"member": "NiSi₂(111)", "rev-vdW-DF2": -0.39, "r²SCAN+rVV10": -0.41, "optB88-vdW": -0.5, "RPBE": 0.23}, {"member": "PtSi(011)", "rev-vdW-DF2": -0.37, "r²SCAN+rVV10": -0.42, "optB88-vdW": -0.49, "RPBE": 0.23}, {"member": "Rh(100)", "note": "In DFT 2 of its 5 starts didn't stay whole, and the lowest of those became SiCl* + 2 Cl* + H*, so this minimum may be a high and short-lived one, whose energy is no guide to how strongly the face binds it.", "rev-vdW-DF2": -0.62, "r²SCAN+rVV10": -0.87, "optB88-vdW": -0.7, "RPBE": 0.59}, {"member": "Rh(111)", "note": "In DFT 2 of its 4 starts didn't stay whole, and the lowest of those became SiCl3* + H*, so this minimum may be a high and short-lived one, whose energy is no guide to how strongly the face binds it.", "rev-vdW-DF2": -0.54, "r²SCAN+rVV10": -0.77, "optB88-vdW": -0.64, "RPBE": 0.54}, {"member": "Rh(211)", "note": "In DFT 1 of its 5 starts didn't stay whole, and the lowest of those became SiCl2* + Cl* + H*, so this minimum may be a high and short-lived one, whose energy is no guide to how strongly the face binds it.", "rev-vdW-DF2": -0.93, "r²SCAN+rVV10": -1.15, "optB88-vdW": -0.97, "RPBE": 0.13}, {"member": "Ru(0001)", "note": "In DFT 1 of its 5 starts didn't stay whole, and the lowest of those became SiCl3* + H*, so this minimum may be a high and short-lived one, whose energy is no guide to how strongly the face binds it.", "rev-vdW-DF2": -0.57, "r²SCAN+rVV10": -0.82, "optB88-vdW": -0.6, "RPBE": 0.76}, {"member": "TaSi₂(10-12)", "note": "In DFT 3 of its 5 starts didn't stay whole, and the lowest of those became SiCl3* + H*, so this minimum may be a high and short-lived one, whose energy is no guide to how strongly the face binds it.", "rev-vdW-DF2": -0.4, "r²SCAN+rVV10": -0.41, "optB88-vdW": -0.51, "RPBE": 0.22}, {"member": "TiSi(210)", "note": "In DFT 3 of its 5 starts didn't stay whole, and the lowest of those became SiHCl2* + Cl*, so this minimum may be a high and short-lived one, whose energy is no guide to how strongly the face binds it.", "rev-vdW-DF2": -1.45, "r²SCAN+rVV10": -1.39, "optB88-vdW": -1.4, "RPBE": -0.21}, {"member": "Ti₅Si₃(0001)", "note": "It has no spin in r²SCAN+rVV10, which would make the slab a stronger magnet. Its energy includes rev-vdW-DF2's change with spin less the clean slab's, of -0.01 eV. It had the program's warning on its electronic state: unconfirmed state.", "rev-vdW-DF2": -2.62, "r²SCAN+rVV10": -2.68, "optB88-vdW": -2.58, "RPBE": -1.41}, {"member": "W(110)", "note": "In DFT 2 of its 5 starts didn't stay whole, and the lowest of those became SiHCl2* + Cl*, so this minimum may be a high and short-lived one, whose energy is no guide to how strongly the face binds it.", "rev-vdW-DF2": -0.56, "r²SCAN+rVV10": -0.72, "optB88-vdW": -0.58, "RPBE": 0.6}, {"member": "ZrSi₂(021)", "rev-vdW-DF2": -0.39, "r²SCAN+rVV10": -0.39, "optB88-vdW": -0.47, "RPBE": 0.29}, {"member": "hexagonal MoSi₂(10-11)", "rev-vdW-DF2": -0.41, "r²SCAN+rVV10": -0.42, "optB88-vdW": -0.52, "RPBE": 0.22}, {"member": "tetragonal MoSi₂(110)", "rev-vdW-DF2": -1.82, "r²SCAN+rVV10": -1.82, "optB88-vdW": -1.77, "RPBE": -0.67}, {"member": "tetragonal MoSi₂(112)", "rev-vdW-DF2": -0.4, "r²SCAN+rVV10": -0.41, "optB88-vdW": -0.5, "RPBE": 0.22}, {"member": "tetragonal WSi₂(112)", "rev-vdW-DF2": -0.4, "r²SCAN+rVV10": -0.41, "optB88-vdW": -0.5, "RPBE": 0.22}, {"member": "δ-Ni₂Si(100)", "note": "In DFT 3 of its 5 starts didn't stay whole, and the lowest of those became SiCl3* + H*, so this minimum may be a high and short-lived one, whose energy is no guide to how strongly the face binds it.", "rev-vdW-DF2": -1.57, "r²SCAN+rVV10": -1.81, "optB88-vdW": -1.52, "RPBE": -0.62}]}]}